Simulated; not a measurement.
{"formula": "LiGa(NH2)4", "space_group": "P2_1/c", "property": "effective masses", "method": {"name": "r²SCAN+rVV10 without spin–orbit coupling or phonons, as the bare bands' conductivity masses, averaged over each edge's carriers at 300 K", "program": "The DFT code and BoltzTraP2 26.3.1", "known_error": "We have no test on bands as narrow as its holes', whose masses depend strongly on the functional, and whose real carriers often hop as small polarons, while in our tests the electrons' masses of 12 semiconductors were 8% off HSE06's."}, "notes": ["A carrier's mass is the harmonic mean over directions.", "The distance to the next band is the least at one k-point, among the states within 0.1 eV of the edge.", "Values are capped at 50 mₑ. A heavier mass is only rough, and the interpolation's noise can make it far too light.", "The remaining notes are on the crystal's structure and ground state.", "The gap in r²SCAN+rVV10 is typically 20 to 30% too narrow, by our tests."], "structure": {"cell": {"a": 5.716, "b": 12.02, "c": 8.6, "beta": 128.2}, "sites": [["Li", "4e", 0.139, 0.1776, 0.0047], ["Ga", "4e", 0.3417, 0.6612, 0.9752], ["N", "4e", 0.0096, 0.5845, 0.744], ["N", "4e", 0.1815, 0.6941, 0.453], ["N", "4e", 0.3352, 0.1671, 0.5393], ["N", "4e", 0.4967, 0.6043, 0.2314], ["H", "4e", 0.0277, 0.6792, 0.305], ["H", "4e", 0.0682, 0.5116, 0.7163], ["H", "4e", 0.1454, 0.0629, 0.739], ["H", "4e", 0.2146, 0.0954, 0.4885], ["H", "4e", 0.3351, 0.6325, 0.5041], ["H", "4e", 0.3411, 0.6179, 0.2515], ["H", "4e", 0.4787, 0.0203, 0.2632], ["H", "4e", 0.428, 0.1707, 0.6854]], "relaxed_in": "r²SCAN+rVV10", "starting_structure": "a calculated one from the Materials Project"}, "values": {"electron_mass_mₑ": 0.47, "electron_masses_by_direction_mₑ": {"along b": 0.48, "across that direction": 0.46}, "electron_mass_within_layers_mₑ": 0.46, "electron_density_of_states_mass_mₑ": 0.46, "effective_density_of_conduction_states_at_300_K_per_cm3": 7.9e+18, "conduction_bottom_at": "Γ", "distance_to_the_next_conduction_band_eV": 0.9, "hole_mass_mₑ": 3.0, "hole_masses_by_direction_mₑ": {"at 4° from the normal to the ab plane": 1.0, "at 4° from a": "over 50", "along b": "over 50"}, "hole_mass_within_layers_mₑ": 2.0, "hole_density_of_states_mass_mₑ": 12, "effective_density_of_valence_states_at_300_K_per_cm3": 1e+21, "valence_top_at": "Γ", "distance_to_the_next_valence_band_eV": 0.0}, "ground_state": {"method": "r²SCAN+rVV10", "program": "dft", "energy_above_hull_meV_per_atom": 0, "magnetic_order": "none"}, "notes_on_the_results": {"notes": ["Holes, whose edge lies at Γ: 1.03 mₑ at 4° from the normal to the ab plane, 88 at 4° from a and 250 along b, with a harmonic mean of 3.04. Within the layers the mass runs from 1.03 mₑ at 4° from the normal to the ab plane to 88 at 4° from a, with a harmonic mean of 2.03, or 2.02 with the heavier counted as 50. Their density-of-states mass, with all bands and valleys, is 11.8 mₑ. At the edge's own wavevector, the next band lies 0.01 eV lower. Among the states within 0.1 eV of the edge, that vertical distance falls to zero."]}, "run_times": {"this_property": ["r²SCAN+rVV10 single point with band energies, 5 runs (56 atoms, 24 k-points): from 16 s (bands at 44 k-points) to 52 s (bands at 320 k-points) on 16 vCPUs (AMD EPYC), summing to 2.6 min.", "BoltzTraP2, band interpolation and Boltzmann transport (56 atoms, 9 bands, 447 irreducible k-points): 6 s on 4 vCPUs (Intel Xeon).", "Together these used 41 vCPU-minutes."]}}